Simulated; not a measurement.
{"series": "Ions by the loss of OH from Ta(NtBu)(OH)ₙ, in the gas", "what_changes": "the number of OH ligands, n", "about": "These values are gathered from the members' own records, and the series may have further members that aren't given here. A pair of members is compared in the methods that have both. The methods disagree on it if two put it in opposite orders, each by more than any stated margin, and it's otherwise too close to tell if one is within that margin. Signs are counted likewise. A percentage is null where the mean size is within the margin. Agreement between methods doesn't show that they're right.", "quantities": [{"quantity": "the threshold at 0 K of dissociative attachment, with the electron on what is lost, in eV", "methods_and_checks": ["A threshold is the least energy that an electron has to bring for the parts at rest, with no barrier or resonance calculated, and a negative one means that the step gives out energy. Single points in PySCF, in a triple-zeta basis with diffuse functions (quadruple zeta for CCSD(T)), on ωB97X-D3(BJ) structures, with a shared spin–orbit shift and, unless the value is vertical, zero-point energy. A member may never have been made. Each ion has the lowest form that any start reached. Other isomers weren't searched for, and may lie lower. Thresholds of attachment aren't checked against measurements."], "members": [{"member": "e⁻ + Ta(NtBu)(OH) → Ta(NtBu) + OH⁻", "note": "In ωB97M-V, Ta(NtBu)(OH) is a mixture of spins (⟨S²⟩ is 0.19, against 0.00 for a pure singlet), and no energy is corrected for that.", "ωB97M-V": 3.42, "PBE0-D3(BJ)": 3.52, "r²SCAN-D4": 3.66, "B2GP-PLYP-D3(BJ)": 3.33, "CCSD(T)": 3.34}, {"member": "e⁻ + Ta(NtBu)(OH)2 → Ta(NtBu)(OH) + OH⁻", "note": "In ωB97M-V, Ta(NtBu)(OH) is a mixture of spins (⟨S²⟩ is 0.19, against 0.00 for a pure singlet), and no energy is corrected for that.", "ωB97M-V": 3.76, "PBE0-D3(BJ)": 3.86, "r²SCAN-D4": 3.95, "B2GP-PLYP-D3(BJ)": 3.81}, {"member": "e⁻ + Ta(NtBu)(OH)3 → Ta(NtBu)(OH)2 + OH⁻", "ωB97M-V": 3.7, "PBE0-D3(BJ)": 3.74, "r²SCAN-D4": 3.76, "B2GP-PLYP-D3(BJ)": 3.72}], "agreement": {"margin": 0.05, "all methods": {"on_each_member's_sign": {"agree": 3, "disagree": 0}, "on_each_pair's_order": {"agree": 3, "disagree": 0}}, "PBE0-D3(BJ) against ωB97M-V": {"on_each_member's_sign": {"agree": 3, "disagree": 0}, "on_each_pair's_order": {"agree": 3, "disagree": 0}, "mean_difference": 0.08, "mean_absolute_difference_as_percent_of_the_mean_size": 2.2, "mean_absolute_difference_in_changes_between_members_as_percent_of_their_mean_size": 17.6}, "r²SCAN-D4 against ωB97M-V": {"on_each_member's_sign": {"agree": 3, "disagree": 0}, "on_each_pair's_order": {"agree": 3, "disagree": 0}, "mean_difference": 0.163, "mean_absolute_difference_as_percent_of_the_mean_size": 4.5, "mean_absolute_difference_in_changes_between_members_as_percent_of_their_mean_size": 52.9}, "B2GP-PLYP-D3(BJ) against ωB97M-V": {"on_each_member's_sign": {"agree": 3, "disagree": 0}, "on_each_pair's_order": {"agree": 3, "disagree": 0}, "mean_difference": -0.00667, "mean_absolute_difference_as_percent_of_the_mean_size": 1.5, "mean_absolute_difference_in_changes_between_members_as_percent_of_their_mean_size": 41.2}}}, {"quantity": "the threshold at 0 K of dissociative ionisation, in eV", "methods_and_checks": ["A threshold is the least energy that an electron has to bring for the parts at rest, with no barrier or resonance calculated, and a negative one means that the step gives out energy. Single points in PySCF, in a triple-zeta basis with diffuse functions (quadruple zeta for CCSD(T)), on ωB97X-D3(BJ) structures, with a shared spin–orbit shift and, unless the value is vertical, zero-point energy. A member may never have been made. Each ion has the lowest form that any start reached. Other isomers weren't searched for, and may lie lower. The check that follows covers only the members that are marked as within it. On 16 measured thresholds of dissociative ionisation (of halomethanes, three hydrides and three carbonyls), ωB97M-V is off by a mean of 0.25 eV (2.1%), which passes the limit of 3% that was set beforehand, as do its trends."], "members": [{"member": "e⁻ + Ta(NtBu)(OH) → Ta(NtBu)⁺ + OH + 2 e⁻", "note": "The methods disagree on the spin of Ta(NtBu)⁺: the triplet is lower in PBE0-D3(BJ) and r²SCAN-D4, by up to 0.06 eV. The relaxed Ta(NtBu)⁺ is taken as the singlet in every method. In ωB97M-V, Ta(NtBu)(OH) is a mixture of spins (⟨S²⟩ is 0.19, against 0.00 for a pure singlet), and no energy is corrected for that. Its own record has more doubts.", "ωB97M-V": 12.01, "PBE0-D3(BJ)": 11.85, "r²SCAN-D4": 11.9, "B2GP-PLYP-D3(BJ)": 11.84, "CCSD(T)": 12.09}, {"member": "e⁻ + Ta(NtBu)(OH)2 → Ta(NtBu)(OH)⁺ + OH + 2 e⁻", "ωB97M-V": 12.17, "PBE0-D3(BJ)": 11.93, "r²SCAN-D4": 12.0, "B2GP-PLYP-D3(BJ)": 11.99}, {"member": "e⁻ + Ta(NtBu)(OH)3 → Ta(NtBu)(OH)2⁺ + OH + 2 e⁻", "ωB97M-V": 12.35, "PBE0-D3(BJ)": 12.16, "r²SCAN-D4": 12.21, "B2GP-PLYP-D3(BJ)": 12.24}], "agreement": {"margin": 0.05, "all methods": {"on_each_member's_sign": {"agree": 3, "disagree": 0}, "on_each_pair's_order": {"agree": 3, "disagree": 0}}, "PBE0-D3(BJ) against ωB97M-V": {"on_each_member's_sign": {"agree": 3, "disagree": 0}, "on_each_pair's_order": {"agree": 3, "disagree": 0}, "mean_difference": -0.197, "mean_absolute_difference_as_percent_of_the_mean_size": 1.6, "mean_absolute_difference_in_changes_between_members_as_percent_of_their_mean_size": 23.5}, "r²SCAN-D4 against ωB97M-V": {"on_each_member's_sign": {"agree": 3, "disagree": 0}, "on_each_pair's_order": {"agree": 3, "disagree": 0}, "mean_difference": -0.14, "mean_absolute_difference_as_percent_of_the_mean_size": 1.1, "mean_absolute_difference_in_changes_between_members_as_percent_of_their_mean_size": 17.6}, "B2GP-PLYP-D3(BJ) against ωB97M-V": {"on_each_member's_sign": {"agree": 3, "disagree": 0}, "on_each_pair's_order": {"agree": 3, "disagree": 0}, "mean_difference": -0.153, "mean_absolute_difference_as_percent_of_the_mean_size": 1.3, "mean_absolute_difference_in_changes_between_members_as_percent_of_their_mean_size": 20.6}}}, {"quantity": "the threshold at 0 K of dissociative attachment, with the electron on what remains, in eV", "methods_and_checks": ["A threshold is the least energy that an electron has to bring for the parts at rest, with no barrier or resonance calculated, and a negative one means that the step gives out energy. Single points in PySCF, in a triple-zeta basis with diffuse functions (quadruple zeta for CCSD(T)), on ωB97X-D3(BJ) structures, with a shared spin–orbit shift and, unless the value is vertical, zero-point energy. A member may never have been made. Each ion has the lowest form that any start reached. Other isomers weren't searched for, and may lie lower. Thresholds of attachment aren't checked against measurements."], "members": [{"member": "e⁻ + Ta(NtBu)(OH) → Ta(NtBu)⁻ + OH", "note": "In ωB97M-V, Ta(NtBu)(OH) is a mixture of spins (⟨S²⟩ is 0.19, against 0.00 for a pure singlet), and no energy is corrected for that. In the reference determinant of CCSD(T), Ta(NtBu)⁻ is a mixture of spins (⟨S²⟩ is 2.20, against 2.00 for a pure triplet), which makes CCSD(T) and B2GP-PLYP-D3(BJ) less sure.", "ωB97M-V": 4.71, "PBE0-D3(BJ)": 4.56, "r²SCAN-D4": 4.64, "B2GP-PLYP-D3(BJ)": 4.84, "CCSD(T)": 4.63}, {"member": "e⁻ + Ta(NtBu)(OH)2 → Ta(NtBu)(OH)⁻ + OH", "ωB97M-V": 4.51, "PBE0-D3(BJ)": 4.62, "r²SCAN-D4": 4.73, "B2GP-PLYP-D3(BJ)": 4.63}, {"member": "e⁻ + Ta(NtBu)(OH)3 → Ta(NtBu)(OH)2⁻ + OH", "ωB97M-V": 4.51, "PBE0-D3(BJ)": 4.54, "r²SCAN-D4": 4.64, "B2GP-PLYP-D3(BJ)": 4.57}], "agreement": {"margin": 0.05, "all methods": {"on_each_member's_sign": {"agree": 3, "disagree": 0}, "on_each_pair's_order": {"agree": 0, "disagree": 1, "too_close_to_tell": 2}}, "PBE0-D3(BJ) against ωB97M-V": {"on_each_member's_sign": {"agree": 3, "disagree": 0}, "on_each_pair's_order": {"agree": 0, "disagree": 1, "too_close_to_tell": 2}, "mean_difference": -0.00333, "mean_absolute_difference_as_percent_of_the_mean_size": 2.1, "mean_absolute_difference_in_changes_between_members_as_percent_of_their_mean_size": 130.0}, "r²SCAN-D4 against ωB97M-V": {"on_each_member's_sign": {"agree": 3, "disagree": 0}, "on_each_pair's_order": {"agree": 0, "disagree": 1, "too_close_to_tell": 2}, "mean_difference": 0.0933, "mean_absolute_difference_as_percent_of_the_mean_size": 3.1, "mean_absolute_difference_in_changes_between_members_as_percent_of_their_mean_size": 145.0}, "B2GP-PLYP-D3(BJ) against ωB97M-V": {"on_each_member's_sign": {"agree": 3, "disagree": 0}, "on_each_pair's_order": {"agree": 2, "disagree": 0, "too_close_to_tell": 1}, "mean_difference": 0.103, "mean_absolute_difference_as_percent_of_the_mean_size": 2.3, "mean_absolute_difference_in_changes_between_members_as_percent_of_their_mean_size": 35.0}}}]}